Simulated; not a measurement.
{"formula": "KNpSnBr6", "space_group": "P-31c", "property": "Mössbauer parameters", "of": {"nucleus": "119Sn"}, "method": {"name": "r²SCAN", "program": "dft", "known_error": "In our tests its isomer shifts missed 27 measured ones by 0.12 mm/s on average, and its splittings were typically a quarter off, and too large for tin(II)."}, "notes": ["The parameters are for atoms at rest. Velocities are for the γ ray of 23.87 keV. They are calculated without the U, on the structure and in the magnetic order that r²SCAN+U gave. The splitting has the sign of eQVzz, for the excited level's tabulated quadrupole moment Q of −132 mb (Stone, IAEA, INDC(NDS)-0833, 2021).", "The hyperfine field rests on the calculated magnetic order, leaves out its orbital and dipolar parts, and isn't given as a value. At Sb in Pd₂MnSb it was 15% too large (Phys. Rev. C 13, OSTI 7362589).", "The isomer shift is against CaSnO₃ or SnO₂, from the density at the nucleus by a straight line that is fitted to the measured shifts of 27 sites. How well it ranks similar crystals hasn't been tested.", "Spin–orbit coupling is left out, which can move the gradients at and beside Np and Sn. In our tests it moved some heavy elements' by next to nothing, and Bi's in Bi₂Se₃ by over half.", "The gradients are those of the magnetic state, whose order, uneven filling of the orbitals or slight distortion can give a site a gradient or an asymmetry that the structure's symmetry forbids.", "The remaining notes are on the crystal's structure and ground state.", "The ground state's moments on neptunium are the spins alone, without the orbital moments that spin–orbit coupling brings. The real moments on neptunium, and their order, may be quite different, or they may vanish.", "r²SCAN+U can choose the wrong magnetic order, or give one to a crystal that really has none."], "caution": "The crystal's structure or ground state is in some doubt; see the notes after the results.", "structure": {"cell": {"a": 7.607, "c": 14.04}, "sites": [["K", "2b", 0, 0, 0], ["Np", "2c", "1/3", "2/3", 0.25], ["Sn", "2d", "2/3", "1/3", 0.25], ["Br", "12i", 0.0075, 0.3679, 0.1305]], "relaxed_in": "r²SCAN+U (U = 1 eV on Np)", "starting_structure": "a calculated one from the Alexandria database"}, "values": {"sites": {"Sn": {"isomer_shift_mm_per_s": 4.25, "quadrupole_splitting_mm_per_s": -0.01, "Vzz_1e21_V_per_m2": 0.104, "asymmetry": 0, "Vzz_axis": "along c", "contact_hyperfine_field_T": null}}}, "ground_state": {"method": "r²SCAN+U", "program": "dft", "energy_above_hull_meV_per_atom": 29, "magnetic_order": "ferromagnetic", "kind_of_order_is_decided_in_this_method": false}, "notes_on_the_results": {"notes": ["At Sn the calculation gives a contact hyperfine field of −4.5 T, counted as positive along the crystal's net spin moment.", "By Löwdin's projections, Sn's valence shell holds 1.97 s and 1.40 p electrons, of which the p orbital along the axis of Vzz holds 0.46 electrons, and the two across it 0.47 each on average. These counts move charge from anions to cations, so they compare only between sites with like neighbours, and to about 0.03 electron. In our tests an imbalance of under 0.2 electron followed the gradient poorly. In a few test crystals an s electron was worth about +3.6 mm/s of shift, and a p electron −0.4.", "The remaining notes are on the crystal's structure and ground state.", "The magnetic order is undecided, since the lowest states are too close to rank with confidence. The spins lie 7.6 Å or more apart and hardly couple, so they would be paramagnetic at all but the lowest temperatures.", "The electrons with a U may settle in several states, and this is the lowest that a search found in this cell."]}, "run_times": {"this_property": ["r²SCAN single point (18 atoms, 18 k-points, spin-polarised): 89 s on 4 vCPUs (Intel Xeon).", "r²SCAN single point, 2 runs (18 atoms, 75 k-points, spin-polarised): 32 to 62 s each on 16 vCPUs (Intel Xeon).", "r²SCAN single point with electric field gradients (18 atoms, 75 k-points, spin-polarised): 26 s on 16 vCPUs (Intel Xeon).", "Together these used 38 vCPU-minutes."]}}